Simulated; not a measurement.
{"material": "ZrO2, as a (011) film at -1% biaxial strain", "wanted": "its permittivity, stiffness and piezoelectric constants", "series": ["ZrO2, in a cell of 32 formula units, as a film at -1% strain: the film's plane changes", "Fluorite oxides, in a cell of 32 formula units, as a (011) film at -1% strain: the host changes", "ZrO2, in a cell of 32 formula units, as a (011) film: the strain changes"], "method": "Plane-wave PAW DFT in our DFT code, at 0 K, in a neutral periodic cell of 32 formula units, Zr32O64, with a smooth cutoff centred at 570 eV (510 in HSE06). Structures were searched with the learned potential PET-MAD, and relaxed on the forces of r²SCAN+rVV10. The film is a bulk cell with no surfaces, whose plane is held at this strain from the same composition's stress-free polar phase (positive is tensile). It can stretch and shear out of that plane. The other phases are clamped to that plane, each in the lowest of the orientations that fit it best. One that wasn't found may last in an orientation that fits less well. Values in r²SCAN, PBEsol and LDA are each relaxed again in that functional, on its own lattice. Gaps are between the last filled and the first empty level on four k-points that include Γ, after a search for lower electronic states, and HSE06's are on the r²SCAN+rVV10 structures. Optical permittivities and Born charges are by perturbation theory, on k-points that our DFT code refines. The ions' harmonic response, the stiffness and the Berry phases are by finite differences on the k-point (¼, ¼, ¼).", "definitions": "Permittivities are relative and at fixed strain, stiffnesses are at fixed field, and piezoelectric constants are the proper ones. All are those of one domain, with no part from moving walls, hopping defects or a change of phase. Axes 1, 2 and 3 are x, y and z, which lie along or near each cell's a, b and c. In the polar phase a is the long axis, and c points along the polarisation as counted from the fluorite structure. The tetragonal phase has a cell like the fluorite's, and its fourfold axis is that of its largest shift, which is usually a. d33f is along the normal of the film, with the plane across it clamped. A mean is a third of the trace. Stiffnesses are the slopes of the stress in the strained state, and C13 is that of σ3. The effective polar frequency is that at which one vibration with all the Born charges' strength would give the ions' part of the permittivity. The shifts are means along axis 3, for a field or a strain along it, and linearity is tested only there. Coordinations are Hoppe's effective ones.", "known_errors": ["Mean errors of r²SCAN+rVV10 against measurements at room temperature, with marks that were set beforehand: monoclinic and polar fluorites' static permittivity, 17% on 4 values (mark 25%); bulk yttria-stabilised zirconia's static permittivity, 21% on 4 values (mark 20%) and 44% on 1 change with doping, which misses; doped tetragonal and cubic films' static permittivity, 41% on 6 values (mark 25%), which misses; yttria-stabilised zirconia's optical permittivity, 9% on 1 value (mark 10%).", "For HfO2 and its alloys alone, the sizes were off by these amounts: static permittivity −31 to +145% (8 values).", "For ZrO2 and its alloys alone, the sizes were off by these amounts: static permittivity −11 to +27% (6 values); optical permittivity +9% (1 value).", "Laboratories differ by up to about half on these permittivities. Stiffnesses, piezoelectric constants, strained films and uncompensated vacancies weren't checked against measurements.", "Against denser k-meshes, in one or two doped cells, the semilocal permittivities, stiffnesses and e33 moved by 0.2% at most, and the shears' e by under 2%, but the one k-point splits tetragonal HfO2's two equal principal values by up to 6%.", "In 16 polar cells VASP, along our DFT code's patterns of shifts, differed on average by 2.9% in the ions' part of ε33, 3.7% in e33 and 0.6% in C33.", "In 3 doped hafnias, the standard deviation between two or three quasi-random arrangements was 0 to 2% in the monoclinic phase's mean static permittivity, 1 to 5% in the polar one's, 18 to 39% in the tetragonal one's and 7 to 43% in e33.", "In 5 doped zirconias, the standard deviation between two or three quasi-random arrangements was 0 to 1% in the monoclinic phase's mean static permittivity, 1 to 10% in the polar one's, 2 to 7% in the tetragonal one's and 3 to 32% in e33."], "phases": {"polar orthorhombic (Pca2₁)": {"mean_static_permittivity": {"r²SCAN+rVV10": 24.3, "r²SCAN": 25.0, "PBEsol": 25.6, "LDA": 23.9}, "static_permittivity_normal_to_the_film": {"r²SCAN+rVV10": 26.2, "r²SCAN": 27.1, "PBEsol": 27.6, "LDA": 25.6}, "static_permittivity_11_22_33": {"r²SCAN+rVV10": [20.7, 26.2, 26.0], "r²SCAN": [21.2, 27.2, 26.7], "PBEsol": [21.9, 28.2, 26.7], "LDA": [20.6, 26.2, 25.0]}, "mean_optical_permittivity": {"r²SCAN+rVV10": 5.07, "r²SCAN": 5.05, "PBEsol": 5.53, "LDA": 5.51}, "e33_C_per_m2": {"r²SCAN+rVV10": -1.7, "r²SCAN": -1.47, "PBEsol": -1.59, "LDA": -1.87}, "e31_C_per_m2": {"r²SCAN+rVV10": -1.31, "r²SCAN": -1.49, "PBEsol": -1.22, "LDA": -0.97}, "e32_C_per_m2": {"r²SCAN+rVV10": -1.79, "r²SCAN": -1.76, "PBEsol": -1.69, "LDA": -1.64}, "e15_C_per_m2": {"r²SCAN+rVV10": -0.16, "r²SCAN": -0.19, "PBEsol": -0.16, "LDA": -0.11}, "e24_C_per_m2": {"r²SCAN+rVV10": 0.78, "r²SCAN": 0.79, "PBEsol": 0.83, "LDA": 0.83}, "d33f_pm_per_V": {"r²SCAN+rVV10": -1.7, "r²SCAN": -1.41, "PBEsol": -1.41, "LDA": -1.67}, "C11_C22_C33_GPa": {"r²SCAN+rVV10": [411, 404, 381], "r²SCAN": [395, 404, 389], "PBEsol": [398, 391, 371], "LDA": [429, 410, 378]}, "C23_C13_C12_GPa": {"r²SCAN+rVV10": [133, 125, 166], "r²SCAN": [134, 119, 157], "PBEsol": [133, 126, 164], "LDA": [140, 141, 183]}, "C44_C55_C66_GPa": {"r²SCAN+rVV10": [89, 96, 133], "r²SCAN": [87, 91, 129], "PBEsol": [82, 90, 127], "LDA": [87, 99, 137]}, "gap_eV": {"r²SCAN+rVV10": 4.43, "r²SCAN": 4.43, "PBEsol": 3.9, "LDA": 3.93, "HSE06": 5.55}, "lattice_constants_A": {"r²SCAN+rVV10": [5.218, 5.063, 5.077], "r²SCAN": [5.233, 5.073, 5.09], "PBEsol": [5.204, 5.052, 5.065], "LDA": [5.161, 5.019, 5.026]}, "what_explains_them_in_r²SCAN+rVV10": {"angles_deg": [88.9, 90.0, 90.0], "volume_per_cation_site_A3": 33.52, "density_g_per_cm3": 6.104, "by_element": {"Zr": {"coordination": 6.8, "bond_A": 2.141, "bader_charge_e": 2.69, "mean_born_charge_e": 5.38, "shift_against_O_pm_per_MV_per_cm": 0.84, "shift_against_O_pm_per_percent_of_strain": -1.23}, "O": {"coordination": 3.4, "bond_A": 2.139, "bader_charge_e": -1.35, "mean_born_charge_e": -2.69}}, "mean_stress_in_the_plane_GPa": -3.8, "anions'_mean_polar_shift_A": 0.296, "effective_polar_frequency_per_cm": 314, "ions'_part_of_the_permittivity_33": {"linear": 21.0, "between fields of ±1 MV/cm": 21.0}, "with_the_ions_clamped": {"e33_C_per_m2": 0.67, "C33_GPa": 433}, "ions'_part_of_e33_C_per_m2": {"linear": -2.37, "between strains of ±0.5%": -2.37}}}, "tetragonal (P4₂/nmc)": {"orientation": "It has its fourfold axis in the film's plane.", "mean_static_permittivity": {"r²SCAN+rVV10": 52.0, "r²SCAN": 62.9, "PBEsol": 55.5, "LDA": 42.2}, "static_permittivity_normal_to_the_film": {"r²SCAN+rVV10": 89.4, "r²SCAN": 117.1, "PBEsol": 94.5, "LDA": 62.8}, "static_permittivity's_principal_values": {"r²SCAN+rVV10": [18.1, 48.4, 89.4], "r²SCAN": [17.9, 53.6, 117.1], "PBEsol": [19.4, 52.5, 94.5], "LDA": [19.8, 44.1, 62.8]}, "mean_optical_permittivity": {"r²SCAN+rVV10": 5.1, "r²SCAN": 5.07, "PBEsol": 5.57, "LDA": 5.57}, "gap_eV": {"r²SCAN+rVV10": 4.6, "r²SCAN": 4.61, "PBEsol": 4.02, "LDA": 4.03, "HSE06": 5.7}, "lattice_constants_A": {"r²SCAN+rVV10": [5.218, 5.069, 5.069], "r²SCAN": [5.233, 5.081, 5.081], "PBEsol": [5.204, 5.055, 5.055], "LDA": [5.161, 5.015, 5.015]}, "share_of_Hf_and_Zr_with_eight_bonds_of_those_that_vacancies_allow": {"r²SCAN+rVV10": 1.0, "r²SCAN": 1.0, "PBEsol": 1.0, "LDA": 1.0}, "what_explains_them_in_r²SCAN+rVV10": {"angles_deg": [88.9, 90.0, 90.0], "volume_per_cation_site_A3": 33.51, "density_g_per_cm3": 6.107, "by_element": {"Zr": {"coordination": 6.6, "bond_A": 2.152, "bader_charge_e": 2.7, "mean_born_charge_e": 5.45, "shift_against_O_pm_per_MV_per_cm": 2.52}, "O": {"coordination": 3.3, "bond_A": 2.152, "bader_charge_e": -1.35, "mean_born_charge_e": -2.72}}, "mean_stress_in_the_plane_GPa": -1.2, "anions'_mean_tetragonal_shift_along_a_b_c_A": [0.27, 0.0, 0.0], "effective_polar_frequency_per_cm": 202, "ions'_part_of_the_permittivity_33": {"linear": 63.5, "between fields of ±1 MV/cm": 63.4}}}, "monoclinic (P2₁/c)": {"orientation": "It has its long axis (when stress-free) at about 45° to the film's normal, its twofold axis in the film's plane and the normal within its acute angle.", "mean_static_permittivity": {"r²SCAN+rVV10": 23.0, "r²SCAN": 23.8, "PBEsol": 23.9, "LDA": 22.2}, "static_permittivity_normal_to_the_film": {"r²SCAN+rVV10": 20.2, "r²SCAN": 20.7, "PBEsol": 21.2, "LDA": 20.0}, "static_permittivity's_principal_values": {"r²SCAN+rVV10": [17.1, 24.2, 27.6], "r²SCAN": [17.6, 25.2, 28.6], "PBEsol": [18.0, 25.0, 28.6], "LDA": [17.0, 23.0, 26.4]}, "mean_optical_permittivity": {"r²SCAN+rVV10": 4.87, "r²SCAN": 4.86, "PBEsol": 5.3, "LDA": 5.29}, "gap_eV": {"r²SCAN+rVV10": 4.43, "r²SCAN": 4.45, "PBEsol": 3.88, "LDA": 3.88, "HSE06": 5.51}, "lattice_constants_A": {"r²SCAN+rVV10": [5.218, 5.134, 5.409], "r²SCAN": [5.233, 5.145, 5.425], "PBEsol": [5.204, 5.126, 5.397], "LDA": [5.161, 5.094, 5.351]}, "what_explains_them_in_r²SCAN+rVV10": {"angles_deg": [84.6, 90.0, 90.0], "volume_per_cation_site_A3": 36.07, "density_g_per_cm3": 5.673, "by_element": {"Zr": {"coordination": 6.4, "bond_A": 2.146, "bader_charge_e": 2.69, "mean_born_charge_e": 5.33, "shift_against_O_pm_per_MV_per_cm": 0.53}, "O": {"coordination": 3.3, "bond_A": 2.148, "bader_charge_e": -1.34, "mean_born_charge_e": -2.66}}, "mean_stress_in_the_plane_GPa": 7.1, "effective_polar_frequency_per_cm": 315, "ions'_part_of_the_permittivity_33": {"linear": 13.1, "between fields of ±1 MV/cm": 13.1}}}}, "changes": {"from": "ZrO2, as a (011) film at 0% biaxial strain", "the polar phase's static permittivity normal to the film": {"r²SCAN+rVV10": -0.6, "r²SCAN": -0.7, "PBEsol": -0.6, "LDA": -0.6, "methods_agree_on_the_sign": "yes"}, "the polar phase's e33, in C/m²": {"r²SCAN+rVV10": -0.04, "r²SCAN": 0.02, "PBEsol": -0.02, "LDA": -0.09, "methods_agree_on_the_sign": "no"}, "the polar phase's d33 with its plane clamped, in pm/V": {"r²SCAN+rVV10": 0.45, "r²SCAN": 0.54, "PBEsol": 0.49, "LDA": 0.3, "methods_agree_on_the_sign": "yes"}, "the tetragonal phase's static permittivity normal to the film, with its fourfold axis in the film's plane": {"r²SCAN+rVV10": 16.8, "r²SCAN": 31.6, "PBEsol": 16.0, "LDA": 4.2, "methods_agree_on_the_sign": "yes"}, "the monoclinic phase's static permittivity normal to the film, with its long axis (when stress-free) at about 45° to the film's normal, its twofold axis in the film's plane and the normal within its acute angle": {"r²SCAN+rVV10": -1.1, "r²SCAN": -1.2, "PBEsol": -1.0, "LDA": -0.7, "methods_agree_on_the_sign": "yes"}}, "r²SCAN+rVV10_structure_of_the_polar_phase": {"cell_A": [[10.436, 0.0, 0.0], [0.0, 10.125, 0.089], [0.0, 0.105, 10.152]], "fractional_positions": {"Zr": "0.9851 0.9914 0.9995; 0.9851 0.9914 0.4995; 0.0156 0.7586 0.7506; 0.0156 0.7586 0.2506; 0.9851 0.4914 0.9995; 0.9851 0.4914 0.4995; 0.0156 0.2586 0.7506; 0.0156 0.2586 0.2506; 0.7649 0.9914 0.7495; 0.7649 0.9914 0.2495; 0.7344 0.7586 0.0006; 0.7344 0.7586 0.5006; 0.7649 0.4914 0.7495; 0.7649 0.4914 0.2495; 0.7344 0.2586 0.0006; 0.7344 0.2586 0.5006; 0.4851 0.9914 0.9995; 0.4851 0.9914 0.4995; 0.5156 0.7586 0.7506; 0.5156 0.7586 0.2506; 0.4851 0.4914 0.9995; 0.4851 0.4914 0.4995; 0.5156 0.2586 0.7506; 0.5156 0.2586 0.2506; 0.2650 0.9914 0.7495; 0.2649 0.9914 0.2495; 0.2344 0.7586 0.0006; 0.2344 0.7586 0.5006; 0.2650 0.4914 0.7495; 0.2649 0.4914 0.2495; 0.2344 0.2586 0.0006; 0.2344 0.2586 0.5006", "O": "0.8675 0.8546 0.8742; 0.8825 0.8546 0.6242; 0.8675 0.8546 0.3742; 0.8825 0.8546 0.1242; 0.9342 0.5881 0.8172; 0.8159 0.5881 0.5671; 0.9342 0.5881 0.3172; 0.8159 0.5881 0.0671; 0.8675 0.3546 0.8742; 0.8825 0.3546 0.6242; 0.8675 0.3546 0.3742; 0.8825 0.3546 0.1242; 0.9342 0.0881 0.8172; 0.8159 0.0881 0.5671; 0.9342 0.0881 0.3172; 0.8159 0.0881 0.0671; 0.6170 0.8939 0.8740; 0.6330 0.8939 0.6240; 0.6170 0.8939 0.3740; 0.6330 0.8939 0.1239; 0.6848 0.6603 0.8184; 0.5652 0.6603 0.5684; 0.6848 0.6603 0.3184; 0.5652 0.6603 0.0684; 0.6170 0.3939 0.8740; 0.6330 0.3939 0.6240; 0.6170 0.3939 0.3740; 0.6330 0.3939 0.1239; 0.6848 0.1603 0.8184; 0.5652 0.1603 0.5684; 0.6848 0.1603 0.3184; 0.5652 0.1603 0.0684; 0.3675 0.8546 0.8742; 0.3825 0.8546 0.6242; 0.3675 0.8546 0.3742; 0.3825 0.8546 0.1242; 0.4342 0.5881 0.8172; 0.3159 0.5881 0.5671; 0.4342 0.5881 0.3172; 0.3159 0.5881 0.0671; 0.3675 0.3546 0.8742; 0.3825 0.3546 0.6242; 0.3675 0.3546 0.3742; 0.3825 0.3546 0.1242; 0.4342 0.0881 0.8172; 0.3159 0.0881 0.5671; 0.4342 0.0881 0.3172; 0.3159 0.0881 0.0671; 0.1170 0.8939 0.8740; 0.1330 0.8939 0.6240; 0.1170 0.8939 0.3740; 0.1330 0.8939 0.1240; 0.1848 0.6603 0.8184; 0.0652 0.6603 0.5684; 0.1848 0.6603 0.3184; 0.0652 0.6603 0.0684; 0.1171 0.3939 0.8740; 0.1330 0.3939 0.6240; 0.1170 0.3939 0.3740; 0.1330 0.3939 0.1240; 0.1848 0.1603 0.8184; 0.0652 0.1603 0.5684; 0.1848 0.1603 0.3184; 0.0652 0.1603 0.0684"}}, "run_times": ["one phase's search with PET-MAD, and its r²SCAN+rVV10 relaxations in our DFT code, 3 runs (96 atoms): 53 to 91 s each on 4 vCPUs (AMD EPYC).", "one phase's r²SCAN+rVV10 relaxations in our DFT code as a clamped film, with starts and steps from PET-MAD, 3 runs (96 atoms): 46 to 141 s each on 8 vCPUs (AMD EPYC, Intel Xeon).", "r²SCAN+rVV10 relaxations and responses to fields and strains, for 3 phases, in our DFT code (96 atoms): 3,625 s on 16 vCPUs (AMD EPYC).", "the phases relaxed again in r²SCAN, in our DFT code, with steps from PET-MAD (96 atoms): 369 s on 8 vCPUs (Intel Xeon).", "r²SCAN relaxations and responses to fields and strains, for 3 phases, in our DFT code (96 atoms): 2,329 s on 16 vCPUs (Intel Xeon).", "the phases relaxed again in PBEsol, in our DFT code, with steps from PET-MAD (96 atoms): 110 s on 8 vCPUs (AMD EPYC).", "PBEsol relaxations and responses to fields and strains, for 3 phases, in our DFT code (96 atoms): 2,184 s on 16 vCPUs (Intel Xeon).", "the phases relaxed again in LDA, in our DFT code, with steps from PET-MAD (96 atoms): 138 s on 8 vCPUs (Intel Xeon).", "LDA relaxations and responses to fields and strains, for 3 phases, in our DFT code (96 atoms): 972 s on 16 vCPUs (AMD EPYC).", "HSE06 single points in our DFT code, with a search for lower electronic states (96 atoms): 872 s on 16 vCPUs (Intel Xeon)."]}